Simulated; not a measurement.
{"formula": "Ba2SmCu3O7", "space_group": "Pmmm", "property": "band gap", "method": {"name": "HSE06, without phonons or spin–orbit coupling", "program": "our DFT code", "known_error": "In our tests HSE06 left no gap in two magnets that are measured to have one of about 1 eV or more."}, "notes": ["The calculation keeps the crystal's symmetry, so it could miss a gap that needs orbitals or charges to order, or atoms to pair.", "The remaining notes are on the crystal's structure and ground state.", "Sm is calculated as trivalent, with its 4f electrons held in the core, so their moment and levels are left out. Its PAW file is pslibrary's, regenerated with an added f projector that was set by agreement with VASP.", "Without a U, r²SCAN can turn an insulating oxide or halide with moments into a metal.", "r²SCAN can give a metal moments that are too large, or that the real one lacks, and can choose the wrong order."], "caution": "Some of these results are doubtful; see the notes after them.", "structure": {"cell": {"a": 3.85, "b": 3.886, "c": 11.681}, "sites": [["Ba", "2q", 0, 0, 0.3191], ["Sm", "1a", 0, 0, 0], ["Cu", "1h", 0.5, 0.5, 0.5], ["Cu", "2t", 0.5, 0.5, 0.1494], ["O", "1d", 0.5, 0, 0.5], ["O", "2r", 0, 0.5, 0.1271], ["O", "2s", 0.5, 0, 0.1269], ["O", "2t", 0.5, 0.5, 0.342]], "relaxed_in": "r²SCAN", "starting_structure": "a measured one from the Crystallography Open Database"}, "values": {"band_gap_eV": 0.0, "sizes_of_the_largest_moments_within_atomic_spheres_μB": {"Cu": 0.68}}, "ground_state": {"method": "r²SCAN", "program": "our DFT code", "energy_above_hull_meV_per_atom": 3, "band_gap_eV": 0.0, "magnetic_order_without_4f_moments": "antiferromagnetic"}, "notes_on_the_results": {"notes": ["HSE06's state is the lower of two that were found with the d or f orbitals filled differently, by 5 meV per atom."]}, "run_times": {"this_property": ["Our DFT code, HSE06 single point with band energies, 2 runs (26 atoms, 75 k-points, bands at 8 k-points, spin-polarised): 33 to 38 min each on 32 vCPUs (AMD EPYC).", "Our DFT code, PBEsol+U single point, 2 runs (26 atoms, 9 k-points, spin-polarised): 24 to 27 s each on 4 vCPUs (AMD EPYC).", "Our DFT code, PBEsol+U search for the lowest filling of the orbitals (26 atoms, 9 k-points, spin-polarised, light settings): 3.5 min on 4 vCPUs (Intel Xeon).", "Together these used 38 vCPU-hours."]}}